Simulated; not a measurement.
{"material": "amorphous Si₃₈Se₄₁Te₂₁", "family": "infrared chalcogenide glasses", "design": {"base": "Se", "second": "Si", "second_percent": 38, "third": "Te", "third_percent": 21, "fourth": null, "fourth_percent": 0}, "nominal_atomic_percent": {"Se": 41.0, "Si": 38.0, "Te": 21.0}, "method": "One cell of this glass, which learned potentials quenched from the melt and DFT then relaxed. One cell's values scatter about the glass's. The melts were cooled under a load, which was chosen to bring six trial glasses near their measured densities. So fast a quench leaves more disorder than a real glass has, and the composition may really crystallise or unmix. VASP then calculated the cells in r²SCAN+rVV10 at one k-point, without spin. A cell counts as relaxed if no force is over 0.15 eV/Å. A learned potential proposes how the ions follow a strain or a field, and directions in which it slides are pinned. That can leave one cell's modulus a fifth too high. The moduli are Voigt's averages, an upper bound. Neighbours are counted within 0.4 Å of the sum of their covalent radii but not across four-membered rings, and their means are over the atoms. The mean bond length averages each kind of bond's median. The formation energy is from the elements' crystals and molecules, whose runs had their own cutoff and k-meshes, with no correction. The electrons' responses are plain r²SCAN's. The spectrum is of independent electrons on a finer mesh, with the empty bands raised by HSE06's shift. Tauc's line is fitted where α is 100,000 to 400,000 per cm. The index is at 1550 nm, from that spectrum alone. The index leaves out the defects' absorption, below the Tauc gap or under 0.25 eV in r²SCAN. A nearly gapless cell's index can be a fifth from the others'.", "check_against_measurements": {"summary": "Against measurements on chalcogenide films and glasses, this method's mean error, and its root-mean-square error in a change, were: density 3% low and 4% (32 cases, and 1 with no value); Young's modulus 14% low and 20% (32 cases); index 7% high and 11% (18 cases); dielectric constant κ 4% high and 24% (8 cases, and 2 with no value); Tauc gap 22% low and 29% (27 cases). Over amorphous materials of all sorts, they were 1% high and 2% for 50 bond lengths, and 1% high and 13% for 53 coordination numbers. Between like materials the Tauc gap did no better than predicting no change. There were too few cases to judge dielectric constant κ. No formation energy or thermal conductivity was compared.", "properties": {"density": {"bar": "met", "least_change_taken_as_resolved": "10%"}, "Young's modulus": {"bar": "missed, with an error in a change of 20%, against a bar of 13% and 44% for predicting no change", "least_change_taken_as_resolved": "22%"}, "refractive index": {"bar": "missed, with an error in a change of 11%, against a bar of 3.5% and 22% for predicting no change", "least_change_taken_as_resolved": "13%"}, "mean bond length": {"bar": "missed, with an error in a change of 2.7% among films, against a bar of 2% and 22% for predicting no change", "least_change_taken_as_resolved": "4%"}, "mean coordination number": {"bar": "missed, with an error in a change of 13% (15% among films), against a bar of 10% and 69% for predicting no change", "least_change_taken_as_resolved": "17%"}}, "failed": {"Tauc gap, between like materials": "an error in a change of 29%, against a bar of 9% and 24% for predicting no change"}}, "atoms_in_the_cell": {"Se": 41, "Si": 38, "Te": 21}, "density_g_per_cm3": 3.655, "youngs_modulus_gpa": 18.547, "mean_coordination": 2.76, "mean_bond_length_angstrom": 2.376, "formation_energy_ev_per_atom": -0.213, "bulk_modulus_gpa": 14.484, "shear_modulus_gpa": 7.208, "failures": [], "structure_from_the_learned_potential": {"cubic_cell_side_angstrom": 14.72, "positions_angstrom": {"Se": [[14.553, 5.463, 3.695], [13.423, 9.194, 4.573], [12.015, 14.11, 0.986], [12.143, 1.464, 8.042], [5.699, 6.853, 14.624], [0.479, 13.345, 1.408], [3.89, 9.031, 2.004], [0.803, 12.751, 6.464], [1.744, 7.214, 9.407], [10.938, 6.897, 4.168], [6.275, 10.735, 14.524], [5.639, 14.263, 12.856], [6.832, 12.285, 6.394], [0.403, 9.749, 0.777], [2.1, 8.117, 5.945], [1.215, 13.384, 12.213], [12.344, 7.139, 1.164], [1.537, 0.798, 3.956], [9.844, 4.362, 9.16], [2.685, 3.586, 5.89], [5.612, 1.673, 10.071], [14.111, 9.588, 8.285], [0.157, 9.961, 11.819], [12.372, 0.626, 4.434], [11.449, 10.757, 1.923], [11.89, 2.296, 11.053], [9.497, 9.787, 5.372], [10.991, 3.659, 5.596], [3.921, 10.96, 5.166], [4.297, 14.718, 6.356], [1.473, 0.666, 8.833], [7.917, 7.807, 11.999], [6.753, 10.04, 3.442], [2.78, 1.408, 0.351], [8.916, 14.617, 11.017], [13.197, 6.938, 11.062], [5.08, 2.347, 3.657], [3.028, 4.819, 2.131], [11.288, 9.541, 13.091], [0.837, 6.059, 14.602], [4.086, 4.189, 13.398]], "Si": [[4.654, 11.085, 3.046], [8.008, 8.606, 9.841], [0.551, 0.743, 0.414], [14.691, 8.437, 10.167], [9.951, 2.124, 14.214], [2.07, 13.49, 3.024], [4.008, 4.323, 4.17], [10.842, 14.691, 13.848], [13.292, 8.54, 12.679], [10.255, 2.698, 7.537], [12.069, 1.245, 2.385], [13.163, 6.92, 4.823], [10.072, 10.767, 7.375], [9.826, 5.63, 5.707], [0.51, 7.734, 7.535], [12.411, 0.27, 12.061], [11.312, 14.087, 8.491], [1.293, 6.293, 2.132], [8.996, 14.202, 8.758], [14.666, 0.51, 12.856], [1.777, 11.746, 4.678], [4.136, 0.742, 11.592], [8.168, 11.526, 4.73], [2.961, 2.268, 12.936], [14.148, 7.822, 14.691], [9.34, 6.254, 7.936], [9.503, 11.852, 1.382], [5.699, 7.186, 12.322], [7.871, 10.143, 1.327], [2.53, 13.824, 7.539], [2.511, 14.187, 10.509], [0.977, 9.495, 4.47], [8.246, 12.023, 8.198], [11.067, 8.935, 0.595], [7.031, 0.988, 11.732], [4.856, 8.946, 14.491], [3.38, 1.584, 5.003], [1.549, 8.64, 2.376]], "Te": [[8.838, 7.886, 1.066], [7.758, 4.489, 4.876], [9.155, 12.763, 13.775], [11.961, 3.415, 13.365], [0.738, 2.693, 11.858], [4.393, 13.277, 1.936], [5.091, 5.072, 11.129], [8.893, 13.407, 3.277], [14.059, 2.626, 1.537], [11.702, 12.499, 6.547], [7.827, 2.962, 13.093], [8.224, 1.239, 7.131], [13.507, 5.933, 7.116], [6.921, 7.052, 8.167], [10.481, 8.567, 8.924], [5.56, 6.231, 4.723], [3.571, 12.289, 9.236], [7.175, 10.94, 10.186], [3.856, 8.983, 12.219], [12.525, 13.05, 10.416], [9.901, 2.569, 1.964]]}}, "structure_relaxed_by_dft": {"cubic_cell_side_angstrom": 14.695, "positions_angstrom": {"Se": [[14.462, 5.415, 3.639], [13.427, 9.169, 4.614], [12.018, 14.159, 1.049], [12.204, 1.59, 8.027], [5.651, 6.76, 14.627], [0.51, 13.306, 1.373], [3.92, 8.963, 2.115], [0.737, 12.691, 6.343], [1.746, 7.154, 9.397], [10.865, 6.94, 4.319], [6.25, 10.673, 14.538], [5.498, 13.907, 12.538], [6.896, 12.414, 6.426], [0.455, 9.719, 0.73], [2.136, 8.072, 5.898], [1.234, 13.294, 12.121], [12.344, 7.156, 1.23], [1.546, 0.774, 3.871], [9.816, 4.189, 9.228], [2.656, 3.591, 5.803], [5.607, 1.688, 10.078], [14.075, 9.494, 8.228], [0.048, 9.94, 11.749], [12.582, 0.935, 4.399], [11.448, 10.765, 1.889], [11.954, 2.346, 11.065], [9.615, 9.942, 5.543], [10.914, 3.679, 5.585], [3.938, 10.984, 5.222], [4.257, 0.027, 6.313], [1.34, 0.611, 8.713], [7.818, 7.861, 12.04], [6.817, 10.07, 3.523], [2.871, 1.364, 0.322], [8.971, 0.294, 11.001], [13.188, 6.84, 11.057], [5.09, 2.36, 3.596], [2.997, 4.782, 2.079], [11.199, 9.438, 13.065], [0.839, 6.052, 14.537], [4.112, 4.132, 13.293]], "Si": [[4.73, 11.065, 3.117], [7.944, 8.551, 9.835], [0.647, 0.714, 0.36], [14.636, 8.365, 10.129], [9.831, 2.126, 14.226], [2.116, 13.435, 2.972], [4.005, 4.329, 4.108], [10.861, 0.027, 13.876], [13.215, 8.473, 12.634], [10.247, 2.675, 7.533], [12.207, 1.408, 2.336], [13.115, 6.887, 4.83], [10.425, 10.943, 7.537], [9.732, 5.62, 5.848], [0.552, 7.677, 7.502], [12.425, 0.32, 12.093], [11.333, 14.211, 8.459], [1.261, 6.249, 2.107], [9.016, 14.254, 8.802], [14.695, 0.444, 12.819], [1.806, 11.686, 4.616], [4.078, 0.662, 11.455], [8.281, 11.599, 4.84], [3.013, 2.19, 12.866], [14.112, 7.799, 14.653], [9.182, 6.092, 8.119], [9.502, 11.872, 1.359], [5.66, 7.16, 12.326], [7.856, 10.155, 1.379], [2.45, 13.791, 7.407], [2.428, 14.143, 10.368], [0.993, 9.443, 4.434], [8.404, 12.05, 8.169], [11.039, 8.918, 0.617], [6.917, 0.855, 11.772], [4.842, 8.862, 14.583], [3.376, 1.59, 4.924], [1.571, 8.594, 2.337]], "Te": [[8.815, 7.879, 1.13], [7.749, 4.546, 4.763], [9.204, 12.78, 13.71], [11.43, 3.736, 13.173], [0.761, 2.629, 11.823], [4.422, 13.198, 1.885], [5.201, 5.037, 11.045], [8.917, 13.435, 3.248], [14.134, 2.682, 1.265], [11.608, 12.934, 6.364], [7.359, 2.393, 13.747], [8.255, 1.202, 7.062], [13.556, 5.843, 7.088], [6.715, 6.856, 8.369], [10.294, 8.184, 9.013], [5.54, 6.259, 4.614], [3.554, 12.281, 9.092], [7.225, 10.942, 10.12], [3.741, 8.921, 12.362], [12.557, 13.132, 10.379], [10.012, 2.699, 1.968]]}}, "run_times": ["melt and quench on a learned NEP in LAMMPS, and an anneal on PET-MAD-S 1.6, 6 runs (100 atoms): 1,104 to 1,210 s each on 4 vCPUs (AMD EPYC).", "r²SCAN+rVV10 relaxation in VASP, 6 runs (100 atoms): 585 to 929 s each on 16 vCPUs (AMD EPYC).", "r²SCAN response to a field in VASP, 4 runs (100 atoms): 1,838 to 2,712 s each on 16 vCPUs (AMD EPYC).", "r²SCAN+rVV10 force constants in VASP, 4 runs (100 atoms): 522 to 1,247 s each on 16 vCPUs (AMD EPYC, Intel Xeon).", "r²SCAN+rVV10 elastic constants in VASP, 6 runs (100 atoms): 1,050 to 1,502 s each on 16 vCPUs (AMD EPYC).", "HSE06 levels in VASP, 4 runs (100 atoms): 178 to 212 s each on 16 vCPUs (AMD EPYC).", "r²SCAN optical spectrum in VASP, 4 runs (100 atoms): 580 to 805 s each on 16 vCPUs (AMD EPYC)."]}